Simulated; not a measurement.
{"formula": "C12H8Eu2N4O14", "space_group": "C2/c", "property": "Mössbauer parameters", "of": {"nucleus": "151Eu"}, "method": {"name": "r²SCAN+rVV10", "program": "dft", "known_error": "In our tests its isomer shifts missed 26 measured ones by 1.3 mm/s on average, of a range of 14."}, "notes": ["The parameters are for atoms at rest. Velocities are for the γ ray of 21.54 keV. The coupling is eQVzz, for the ground level's tabulated quadrupole moment Q of +903 mb (Stone, IAEA, INDC(NDS)-0833, 2021).", "The isomer shift is against EuF₃, from the density at the nucleus by a straight line that is fitted to the measured shifts of 26 sites. It spreads the shifts of Eu(II) about half as widely again as they are measured. For Eu(III) it has held only in oxides and a fluoride. Beside Cl and Br, r²SCAN left that ion partly divalent, and its shift 4 mm/s too low. We haven't compared this nucleus's calculated couplings with measured ones.", "Spin–orbit coupling is left out, which can move the gradients at and beside Eu. In our tests it moved some heavy elements' by next to nothing, and Bi's in Bi₂Se₃ by over half.", "The gradients are those of the magnetic state, whose order, uneven filling of the orbitals or slight distortion can give a site a gradient or an asymmetry that the structure's symmetry forbids.", "The line was fitted to shifts from −13.6 to +0.8 mm/s, so one outside that range may be further off.", "The remaining notes are on the crystal's structure and ground state.", "r²SCAN puts Eu's filled 4f levels too high, which narrows the gap of a compound of divalent Eu or closes it, and its volume can be 5% too small. It also binds trivalent Eu too weakly, by about 0.6 eV for each Eu atom beyond its usual error, in our test against measurement.", "Beside the open 4f shell of trivalent Ce, Eu or Yb, the gap in r²SCAN+rVV10 usually opens at the 4f levels, and was 4 to 8 times too narrow in our tests on five oxides.", "r²SCAN+rVV10 can choose the wrong magnetic order, or give one to a crystal that really has none."], "caution": "The crystal's structure or ground state is in some doubt; see the notes after the results.", "values": {"sites": {"Eu": {"isomer_shift_mm_per_s": 1.2, "quadrupole_coupling_mm_per_s": null}}}, "structure": {"cell": {"a": 21.088, "b": 6.735, "c": 12.999, "beta": 104.47}, "sites": [["Eu", "8f", 0.1491, 0.0638, 0.1198], ["C", "8f", 0.0037, 0.0675, 0.9536], ["C", "8f", 0.0877, 0.4691, 0.2602], ["C", "8f", 0.1302, 0.3886, 0.4273], ["C", "8f", 0.1372, 0.2336, 0.3608], ["C", "8f", 0.1546, 0.4273, 0.5424], ["C", "8f", 0.171, 0.0409, 0.3815], ["O", "8f", 0.0465, 0.101, 0.6187], ["O", "8f", 0.0604, 0.1327, 0.9599], ["O", "8f", 0.1581, 0.3943, 0.0708], ["O", "8f", 0.1711, 0.2845, 0.6063], ["O", "8f", 0.1751, 0.0554, 0.7993], ["O", "8f", 0.1942, 0.0219, 0.9736], ["O", "8f", 0.2366, 0.3972, 0.8092], ["N", "8f", 0.0985, 0.4653, 0.8607], ["N", "8f", 0.1107, 0.2869, 0.2571], ["H", "8f", 0.0643, 0.4403, 0.6929], ["H", "8f", 0.0849, 0.3305, 0.8859], ["H", "8f", 0.2181, 0.3978, 0.7322], ["H", "8f", 0.2167, 0.2753, 0.8292]], "relaxed_in": "r²SCAN+rVV10", "starting_structure": "a measured one from the Crystallography Open Database"}, "ground_state": {"method": "r²SCAN+rVV10", "program": "dft", "energy_above_hull_meV_per_atom": 109, "magnetic_order": "ferromagnetic", "kind_of_order_is_decided_in_this_method": false}, "notes_on_the_results": {"notes": ["At Eu the calculation gives a quadrupole coupling eQVzz of +8.25 mm/s, from Vzz = +6.56 at 48° to its shortest bond (to O) and η = 0.85, with Vzz in 10²¹ V/m².", "No quadrupole coupling is given as a value, since the f shell isn't half full, and this calculation can't be relied on for which of its orbitals are filled.", "No hyperfine field is given, since in our tests at Eu and Gd its contact part was 3 to 8 times the whole measured field.", "The remaining notes are on the crystal's structure and ground state.", "Its Eu has a moment of about 6 μB, which marks it as trivalent, or nearly so. The real trivalent ion has no moment in its ground state, since its orbital moment, which is left out here, cancels its spin. r²SCAN+rVV10 also puts its one empty majority-spin 4f level at or just above the Fermi level, which closes any real gap or makes it far too narrow.", "The magnetic order is undecided, since the lowest states are too close to rank with confidence."]}, "run_times": {"this_property": ["r²SCAN+rVV10 single point with electric field gradients (80 atoms, 60 k-points, spin-polarised): 6.5 min on 16 vCPUs (AMD EPYC)."]}}